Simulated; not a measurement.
{"formula": "SrGe(BO3)2", "space_group": "R-3", "property": "effective masses", "method": {"name": "r²SCAN without spin–orbit coupling or phonons, as the bare bands' conductivity masses, averaged over each edge's carriers at 300 K", "program": "The DFT code and BoltzTraP2 26.3.1"}, "notes": ["A carrier's mass is the harmonic mean over directions.", "The distance to the next band is the least at one k-point, among the states within 0.1 eV of the edge.", "Coordinates of k are in the reciprocal axes of the conventional cell.", "The remaining notes are on the crystal's structure and ground state.", "The gap in r²SCAN is typically 20 to 30% too narrow, by our tests."], "caution": "Some of these results are doubtful; see the notes after them.", "structure": {"cell": {"a": 4.781, "c": 16.403}, "sites": [["Sr", "3a", 0, 0, 0], ["Ge", "3b", 0, 0, 0.5], ["B", "6c", 0, 0, 0.2293], ["O", "18f", 0.02, 0.416, 0.9008]], "relaxed_in": "r²SCAN", "starting_structure": "a calculated one, made by putting other elements into a structure from the Materials Project or the Crystallography Open Database and relaxing it with the learned potential PET-OMat"}, "values": {"electron_mass_mₑ": 1.2, "electron_masses_by_direction_mₑ": {"in the ab plane": 0.85, "along c": 6.7}, "electron_density_of_states_mass_mₑ": 1.9, "effective_density_of_conduction_states_at_300_K_per_cm3": 6.5e+19, "conduction_bottom_at": "zone-boundary point k = (0, 0, 1.5)", "distance_to_the_next_conduction_band_eV": 1.77, "hole_mass_mₑ": 4.3, "hole_masses_by_direction_mₑ": {"in the ab plane": 3.3, "along c": 10}, "hole_density_of_states_mass_mₑ": 13, "effective_density_of_valence_states_at_300_K_per_cm3": 1.1e+21, "valence_top_at": "zone-boundary point k = (0.5, 0, 0.5)", "distance_to_the_next_valence_band_eV": 0.07}, "ground_state": {"method": "r²SCAN", "program": "dft", "energy_above_hull_meV_per_atom": 14, "magnetic_order": "none"}, "notes_on_the_results": {"on_the_method": {"known_error": "We have no test on bands as narrow as its holes', whose masses depend strongly on the functional, and whose real carriers often hop as small polarons, while in our tests the electrons' masses of 12 semiconductors were 8% off HSE06's."}}, "run_times": {"this_property": ["r²SCAN single point with band energies, 2 runs (10 atoms, 98 k-points): 2 s (bands at 1 k-point) and 13 s (bands at 114 k-points) on 4 vCPUs (AMD EPYC).", "r²SCAN single point with band energies, 4 runs (10 atoms, 98 k-points): from 6 s (bands at 296 k-points) to 8 s (bands at 320 k-points) on 16 vCPUs, summing to 26 s.", "BoltzTraP2, band interpolation and Boltzmann transport (10 atoms, 4 bands, 627 irreducible k-points): 12 s on 4 vCPUs (Intel Xeon).", "Together these used 8.7 vCPU-minutes."]}}